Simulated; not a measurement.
{"formula": "Y3Mg2", "space_group": "R-3c", "property": "Bader charges", "method": {"name": "r²SCAN, with Bader's analysis of the density", "program": "our DFT code", "known_error": "In our tests on over 100 crystals, our DFT code's and VASP's mean charges of an element differed by 0.01 e in the median, and by about 0.3 e at most, in perchlorates, where our DFT code's match a calculation with all the electrons."}, "notes": ["A Bader charge is not an oxidation state: in a salt it's usually smaller, and in an alloy it also counts how the atoms share the space.", "Our own script averages the atoms' charges, and gives any maximum of the density on a bond between two like atoms of a non-metal or metalloid to those atoms.", "Electrons between the atoms, as in an electride, count as an atom's unless the density has a maximum there."], "caution": "The crystal's structure or ground state is in some doubt; see the notes after the results.", "values": {"mean_charges_e": {"Y": 0.79, "Mg": -1.18}, "mean_basin_volumes_Å3": {"Y": 26.5, "Mg": 33.4}}, "structure": {"cell": {"a": 9.461, "c": 11.329}, "sites": [["Y", "18e", 0.3267, 0, 0.25], ["Mg", "12c", 0, 0, 0.1244]], "relaxed_in": "r²SCAN", "starting_structure": "a calculated one from the Open Quantum Materials Database"}, "ground_state": {"method": "r²SCAN", "program": "our DFT code", "energy_above_hull_meV_per_atom": 97, "magnetic_order": "ferromagnetic"}, "notes_on_the_results": {"notes": ["The remaining notes are on the crystal's structure and ground state.", "Another structure of this formula, one from Alexandria in space group P4/mmm, lies 89 meV per atom below the crystal.", "DFT often gives a metal weak moments that the real one lacks, so this one's may not be real."]}, "run_times": {"this_property": ["Our DFT code, r²SCAN single point with Bader charges (10 atoms, 500 k-points, spin-polarised): 43 s on 16 vCPUs (Intel Xeon)."]}}